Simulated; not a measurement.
{"material": "amorphous Hf₇₈Mg₂₂ oxide", "family": "amorphous high-κ oxides", "design": {"base": "Hf", "second": "Mg", "second_percent": 22, "third": null, "third_percent": 0, "fourth": null, "fourth_percent": 0, "nitrogen": 0}, "nominal_atomic_percent": {"Hf": 28.06, "Mg": 7.91, "O": 64.03}, "method": "One cell of this glass, which learned potentials quenched from the melt and DFT then relaxed. One cell's values scatter about the glass's. Springs kept the hot anions from pairing. So fast a quench leaves more disorder than a real glass has, and the composition may really crystallise or unmix. VASP then calculated the cells in r²SCAN+rVV10 at one k-point, without spin. A cell counts as relaxed if no force is over 0.15 eV/Å. A learned potential proposes how the ions follow a strain or a field, and directions in which it slides are pinned. That can leave one cell's modulus a fifth too high. The moduli are Voigt's averages, an upper bound. Neighbours are counted within 1.32 times the cation's usual distance to its three nearest anions, and their means are over the cations. The mean bond length averages each kind of bond's median. The formation energy is from the elements' crystals and molecules, whose runs had their own cutoff and k-meshes, with no correction. The electrons' responses are plain r²SCAN's. The spectrum is of independent electrons on a finer mesh, with the empty bands raised by HSE06's shift. Tauc's line is fitted where α is 30,000 to 200,000 per cm, and no gap is given where it ends well below the cells' lowest transitions. The index is at 633 nm, from ε∞ in a finite field, with that spectrum's dispersion.", "check_against_measurements": {"summary": "Against measurements on dense films and bulk glasses of oxides and oxynitrides, this method's mean error, and its root-mean-square error in a change, were: density 1% low and 5% (45 cases); Young's modulus 18% low and 21% (29 cases); index 1% high and 3% (34 cases); dielectric constant κ 3% low and 37% (76 cases); Tauc gap 13% low and 23% (31 cases, and 1 with no value). Over amorphous materials of all sorts, they were 1% high and 2% for 50 bond lengths, and 1% high and 13% for 53 coordination numbers. No formation energy or thermal conductivity was compared.", "properties": {"density": {"bar": "met", "least_change_taken_as_resolved": "12%"}, "Young's modulus": {"bar": "missed, with an error in a change of 21% (23% among films), against a bar of 11% and 64% for predicting no change", "least_change_taken_as_resolved": "26%"}, "refractive index": {"bar": "missed, with an error in a change of 4.1% among films, against a bar of 3.5% and 19% for predicting no change", "least_change_taken_as_resolved": "7%"}, "dielectric constant κ": {"bar": "missed, with an error in a change of 37% (45% among films), against a bar of 15% and 90% for predicting no change", "least_change_taken_as_resolved": "57%"}, "Tauc gap": {"bar": "missed, with an error in a change of 23%, against a bar of 9% and 39% for predicting no change", "least_change_taken_as_resolved": "26%"}, "mean bond length": {"bar": "missed, with an error in a change of 2.7% among films, against a bar of 2% and 22% for predicting no change", "least_change_taken_as_resolved": "4%"}, "mean coordination number": {"bar": "missed, with an error in a change of 13% (15% among films), against a bar of 10% and 69% for predicting no change", "least_change_taken_as_resolved": "17%"}}}, "atoms_in_the_cell": {"Hf": 28, "Mg": 8, "O": 64}, "density_g_per_cm3": 8.486, "youngs_modulus_gpa": 148.228, "mean_coordination": 6.056, "mean_bond_length_angstrom": 2.103, "formation_energy_ev_per_atom": -3.591, "static_dielectric_constant": 17.346, "refractive_index": 2.028, "tauc_gap_ev": 5.522, "bulk_modulus_gpa": 136.051, "shear_modulus_gpa": 56.215, "electronic_dielectric_constant": 3.998, "hse06_gap_between_levels_at_gamma_ev": 4.843, "failures": [], "structure_from_the_learned_potential": {"cubic_cell_side_angstrom": 10.688, "positions_angstrom": {"Hf": [[1.543, 4.398, 0.075], [7.592, 8.828, 8.277], [4.276, 7.003, 2.035], [5.161, 3.309, 0.032], [3.597, 4.589, 8.095], [9.599, 0.259, 10.457], [3.458, 9.784, 4.795], [7.017, 7.729, 4.551], [0.772, 9.406, 7.401], [4.745, 10.566, 1.878], [6.311, 3.476, 5.099], [6.649, 5.395, 7.694], [1.578, 7.124, 4.426], [0.426, 2.359, 2.549], [9.756, 6.786, 7.296], [8.873, 3.549, 0.195], [2.11, 0.212, 10.659], [4.397, 8.073, 7.202], [6.382, 0.183, 5.599], [9.728, 3.249, 7.959], [8.293, 0.369, 2.735], [10.098, 6.162, 2.204], [1.756, 7.525, 9.962], [3.55, 2.446, 2.979], [9.694, 1.394, 5.383], [4.783, 0.081, 8.836], [1.184, 3.92, 5.503], [6.897, 5.464, 1.965]], "Mg": [[0.602, 9.58, 2.415], [9.038, 4.907, 4.835], [7.104, 1.944, 8.155], [2.202, 1.471, 7.19], [4.114, 5.573, 4.738], [5.166, 7.31, 10.028], [7.749, 8.525, 1.158], [9.769, 8.743, 5.01]], "O": [[4.63, 10.126, 6.796], [8.23, 9.448, 10.01], [4.923, 5.02, 1.26], [6.329, 7.464, 6.556], [5.819, 1.992, 6.36], [10.66, 7.837, 3.176], [5.613, 9.232, 4.708], [0.519, 1.244, 0.713], [5.573, 8.826, 8.897], [0.418, 2.264, 6.688], [7.652, 4.51, 6.231], [8.004, 6.787, 8.427], [2.672, 8.548, 8.357], [8.74, 6.905, 5.424], [4.712, 6.406, 8.352], [2.194, 3.327, 1.703], [2.678, 0.639, 1.945], [1.857, 2.514, 4.128], [2.955, 0.886, 8.889], [9.376, 9.777, 1.544], [6.995, 3.705, 0.752], [4.458, 0.752, 3.95], [5.788, 1.585, 9.553], [1.367, 9.147, 0.523], [0.852, 6.249, 0.735], [9.229, 8.798, 7.203], [5.524, 4.094, 8.808], [0.082, 3.634, 9.671], [5.663, 6.496, 3.598], [3.462, 7.798, 5.473], [2.898, 6.224, 3.177], [3.499, 7.251, 0.235], [6.199, 7.289, 0.951], [10.428, 3.998, 1.573], [8.652, 5.569, 0.829], [0.175, 7.663, 8.722], [8.837, 1.831, 9.476], [4.13, 10.193, 0.005], [0.205, 5.462, 3.994], [2.688, 3.308, 6.893], [1.827, 9.151, 3.932], [8.144, 7.099, 2.746], [7.587, 1.487, 4.399], [3.258, 3.555, 9.899], [4.91, 1.967, 1.522], [2.33, 5.519, 5.659], [10.35, 4.836, 6.763], [8.068, 9.601, 4.442], [10.287, 0.647, 3.431], [4.095, 8.89, 2.676], [8.175, 4.189, 8.841], [2.105, 5.613, 9.109], [7.515, 4.408, 3.585], [7.045, 10.617, 7.489], [4.65, 3.743, 3.978], [5.131, 4.831, 6.308], [8.836, 1.798, 1.416], [6.716, 10.171, 1.868], [2.21, 10.419, 6.321], [0.395, 10.571, 9.09], [10.109, 3.125, 4.355], [0.552, 7.737, 6.105], [8.549, 2.078, 6.849], [10.437, 10.393, 5.937]]}}, "structure_relaxed_by_dft": {"cubic_cell_side_angstrom": 10.674, "positions_angstrom": {"Hf": [[1.544, 4.384, 0.074], [7.573, 8.818, 8.245], [4.267, 6.996, 2.048], [5.156, 3.305, 0.027], [3.599, 4.583, 8.083], [9.571, 0.265, 10.449], [3.441, 9.764, 4.78], [7.015, 7.716, 4.546], [0.765, 9.385, 7.4], [4.731, 10.551, 1.868], [6.334, 3.47, 5.098], [6.641, 5.396, 7.694], [1.578, 7.113, 4.435], [0.458, 2.362, 2.561], [9.742, 6.762, 7.302], [8.862, 3.547, 0.18], [2.095, 0.224, 10.646], [4.386, 8.068, 7.195], [6.354, 0.187, 5.553], [9.706, 3.232, 7.943], [8.273, 0.378, 2.719], [10.088, 6.135, 2.212], [1.748, 7.512, 9.966], [3.572, 2.455, 2.984], [9.692, 1.385, 5.366], [4.755, 0.08, 8.816], [1.19, 3.922, 5.505], [6.887, 5.452, 1.961]], "Mg": [[0.583, 9.549, 2.409], [9.048, 4.902, 4.85], [7.095, 1.889, 8.117], [2.189, 1.467, 7.175], [4.121, 5.56, 4.739], [5.156, 7.306, 10.021], [7.743, 8.52, 1.147], [9.755, 8.72, 5.01]], "O": [[4.615, 10.109, 6.774], [8.202, 9.455, 9.983], [4.905, 5.008, 1.263], [6.329, 7.471, 6.556], [5.806, 1.995, 6.355], [10.638, 7.811, 3.178], [5.599, 9.201, 4.69], [0.506, 1.252, 0.723], [5.559, 8.818, 8.886], [0.41, 2.257, 6.674], [7.654, 4.52, 6.23], [7.99, 6.788, 8.423], [2.671, 8.545, 8.355], [8.74, 6.904, 5.422], [4.712, 6.4, 8.343], [2.21, 3.322, 1.707], [2.676, 0.66, 1.952], [1.879, 2.522, 4.135], [2.939, 0.896, 8.876], [9.362, 9.761, 1.544], [6.985, 3.711, 0.744], [4.466, 0.748, 3.952], [5.775, 1.578, 9.526], [1.357, 9.142, 0.525], [0.852, 6.238, 0.743], [9.237, 8.781, 7.209], [5.522, 4.093, 8.809], [0.078, 3.634, 9.653], [5.656, 6.487, 3.598], [3.449, 7.787, 5.463], [2.892, 6.205, 3.186], [3.495, 7.255, 0.245], [6.19, 7.279, 0.96], [10.422, 3.979, 1.568], [8.65, 5.561, 0.83], [0.179, 7.637, 8.718], [8.824, 1.831, 9.427], [4.112, 10.183, 0.003], [0.231, 5.443, 4.006], [2.681, 3.3, 6.892], [1.798, 9.137, 3.929], [8.132, 7.093, 2.744], [7.557, 1.505, 4.366], [3.251, 3.54, 9.888], [4.916, 1.958, 1.522], [2.35, 5.515, 5.69], [10.335, 4.826, 6.742], [8.055, 9.6, 4.439], [10.27, 0.654, 3.411], [4.063, 8.886, 2.684], [8.182, 4.215, 8.83], [2.115, 5.608, 9.114], [7.534, 4.415, 3.583], [7.032, 10.594, 7.44], [4.68, 3.748, 3.973], [5.133, 4.825, 6.309], [8.777, 1.769, 1.356], [6.698, 10.15, 1.868], [2.198, 10.407, 6.31], [0.392, 10.559, 9.088], [10.107, 3.118, 4.344], [0.555, 7.716, 6.112], [8.522, 2.085, 6.807], [10.422, 10.368, 5.923]]}}, "run_times": ["melt and quench on the learned potential PET-MAD-S 1.6 (with VASP's single points, to correct its pressure), 6 runs (100 atoms): 5,430 to 9,739 s each on 4 vCPUs (AMD EPYC, Intel Xeon).", "r²SCAN+rVV10 relaxation in VASP, 6 runs (100 atoms): 250 to 488 s each on 16 vCPUs (AMD EPYC, Intel Xeon).", "r²SCAN response to a field in VASP, 4 runs (100 atoms): 985 to 2,220 s each on 16 vCPUs (AMD EPYC, Intel Xeon).", "r²SCAN+rVV10 force constants in VASP, 4 runs (100 atoms): 435 to 801 s each on 16 vCPUs (AMD EPYC, Intel Xeon).", "r²SCAN+rVV10 elastic constants in VASP, 6 runs (100 atoms): 745 to 1,192 s each on 16 vCPUs (AMD EPYC, Intel Xeon).", "HSE06 levels in VASP, 4 runs (100 atoms): 148 to 271 s each on 16 vCPUs (AMD EPYC, Intel Xeon).", "r²SCAN optical spectrum in VASP, 4 runs (100 atoms): 412 to 868 s each on 16 vCPUs (AMD EPYC, Intel Xeon)."]}